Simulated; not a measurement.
{"formula": "KNdW2O8", "space_group": "C2/m", "property": "electronic permittivity and Born charges", "method": {"name": "HSE06 perturbation theory, with the ions held, on the structure from r²SCAN", "program": "our DFT code", "known_error": "In our tests of HSE06 on 19 crystals without moments, the electronic permittivity was typically 2% from the measured one, and at worst 35% too low, but no tested crystal had 4f in the core."}, "notes": ["The indices and the reflectance, at normal incidence, hold well below the gap and above the vibrations, and the polarisability is by Clausius and Mossotti's relation. A single permittivity is a mean over directions, and the single index and the reflectance follow from the mean electronic permittivity. The principal indices are listed lowest first, and the birefringence is their spread.", "Tensors have x along a and y in the plane of a and b, and a Born tensor is that of the atom at its site's listed position, with a row for each direction of the field. An element's sites are numbered in the structure's order.", "The structure's stability wasn't tested in HSE06.", "The values leave out spin–orbit coupling.", "The remaining notes are on the crystal's structure and ground state.", "Nd is calculated as trivalent, with its 4f electrons held in the core, so their moment and levels are left out. Its PAW file is pslibrary's, regenerated with an added f projector that was set by agreement with VASP.", "The gap in r²SCAN is usually too narrow, but the 4f levels that are left out, above all Pr's and Tb's, can really lie inside a wide gap, and make the real one narrower still.", "The ground state's values with spin–orbit coupling are our DFT code's without it, plus the changes that VASP finds in r²SCAN, since our DFT code can't add it with our PAW files that hold 4f electrons in the core."], "caution": "Some of these results are doubtful; see the notes after them.", "structure": {"cell": {"a": 10.217, "b": 10.813, "c": 7.51, "beta": 126.16}, "sites": [["K", "4i", 0.1885, 0, 0.5253], ["Nd", "4g", 0, 0.1957, 0], ["W", "4h", 0, 0.3352, 0.5], ["W", "4i", 0.2996, 0, 0.0558], ["O", "4i", 0.0768, 0, 0.896], ["O", "4i", 0.4846, 0, 0.6584], ["O", "8j", 0.0453, 0.2359, 0.3553], ["O", "8j", 0.1695, 0.373, 0.0659], ["O", "8j", 0.2185, 0.3742, 0.736]], "relaxed_in": "r²SCAN", "starting_structure": "a measured one from the Crystallography Open Database"}, "values": {"electronic_permittivity": 3.67, "refractive_index": 1.92, "principal_refractive_indices": [1.889, 1.909, 1.95], "birefringence": 0.061, "reflectance_below_the_gap": 0.099, "electronic_polarisability_Å3_per_formula_unit": 18.8, "electronic_permittivity_tensor": [[3.57, 0, 0.02], [0, 3.64, 0], [0.02, 0, 3.8]], "born_charges_e": [{"site": "K", "mean": 1.3, "tensor": [[1.36, 0, 0.07], [0, 1.18, 0], [0.04, 0, 1.34]]}, {"site": "Nd", "mean": 4.84, "tensor": [[5.33, 0, -0.16], [0, 4.93, 0], [0.18, 0, 4.27]]}, {"site": "W1", "mean": 5.39, "tensor": [[4.59, 0, 0.3], [0, 4.87, 0], [0.06, 0, 6.73]]}, {"site": "W2", "mean": 5.37, "tensor": [[4.78, 0, 0.1], [0, 5.68, 0], [-0.04, 0, 5.64]]}, {"site": "O1", "mean": -2.28, "tensor": [[-3.2, 0, -0.87], [0, -1.9, 0], [-1.28, 0, -1.74]]}, {"site": "O2", "mean": -2.13, "tensor": [[-1.32, 0, -0.32], [0, -2.1, 0], [-0.25, 0, -2.98]]}, {"site": "O3", "mean": -1.95, "tensor": [[-1.89, 0.98, 1.02], [1.07, -1.76, -0.83], [1.14, -0.94, -2.21]]}, {"site": "O4", "mean": -1.97, "tensor": [[-1.69, -1.27, 0.39], [-1.16, -2.82, 0.61], [0.63, 0.88, -1.38]]}, {"site": "O5", "mean": -2.32, "tensor": [[-2.19, 0.19, -0.97], [0.46, -1.75, -0.6], [-1.13, -0.59, -3.03]]}]}, "measured": ["Measured on KNd(WO4)2 (C2/c): refractive index 1.857 (at 589 nm)."], "ground_state": {"method": "r²SCAN", "program": "our DFT code", "energy_above_hull_meV_per_atom": 0, "magnetic_order_without_4f_moments": "none"}, "notes_on_the_results": {"notes": ["The field's k-mesh was a little too coarse. So HSE06's response is corrected by two thirds of the change that r²SCAN shows from that mesh to a converged one, since HSE06's electronic permittivity changed by about that share in our tests. Uncorrected, the mean electronic permittivity is 3.63."]}, "run_times": {"this_property": ["Our DFT code, HSE06 single point (24 atoms, 2×2×2 k-mesh): 47 s on 16 vCPUs (Intel Xeon).", "Our DFT code, HSE06 DFPT permittivity and Born charges with their ground state (24 atoms, 2×2×2 k-mesh): 8.1 min on 16 vCPUs (Intel Xeon).", "Our DFT code, r²SCAN DFPT permittivity and Born charges with their ground state, 2 runs (24 atoms): 78 s (2×2×2 k-mesh) and 2.7 min (3×3×3 k-mesh, 4×4×4 k-mesh for the field's response in a reduced basis) on 16 vCPUs.", "Together these used 3.4 vCPU-hours."]}}